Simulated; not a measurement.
{"formula": "Sr4GeN4", "space_group": "C2/c", "property": "band gap", "method": {"name": "HSE06, without phonons or spin–orbit coupling, but for the values that name the coupling", "program": "dft", "known_error": "In our tests on 150 semiconductors to which it gave 1 to 4 eV, HSE06 missed the measured gap by 0.3 eV on average, and was up to about 1 eV too narrow in ionic ones."}, "notes": ["Coordinates of k are in the reciprocal axes of the conventional cell."], "structure": {"cell": {"a": 6.715, "b": 11.905, "c": 8.501, "beta": 105.75}, "sites": [["Sr", "8f", 0.1488, 0.1128, 0.4424], ["Sr", "8f", 0.2348, 0.3538, 0.1332], ["Ge", "4e", 0, 0.6247, 0.25], ["N", "8f", 0.0474, 0.27, 0.5921], ["N", "8f", 0.2461, 0.4602, 0.8397]], "relaxed_in": "r²SCAN", "starting_structure": "a calculated one from the Materials Project"}, "values": {"band_gap_eV": 1.98, "gap_type": "indirect", "valence_top_at": "zone-boundary point k = (0.5, 0.5, −0.5)", "conduction_bottom_at": "Γ", "least_direct_gap_eV": 2.08, "least_direct_gap_at": "Γ", "band_gap_with_spin_orbit_eV": 1.98}, "ground_state": {"method": "r²SCAN", "program": "dft", "energy_above_hull_meV_per_atom": 24, "band_gap_eV": 1.41, "magnetic_order": "none"}, "notes_on_the_results": {"notes": ["Spin–orbit coupling doesn't change the gap in r²SCAN on this structure, and so is taken not to change HSE06's.", "The remaining notes are on the crystal's structure and ground state.", "The crystal lies 24 meV per atom above another structure of this formula, one from OQMD in space group P2_1/c."]}, "run_times": {"this_property": ["HSE06 single point with band energies (18 atoms, 48 k-points, bands at 3 k-points): 21 s on 16 vCPUs (AMD EPYC).", "r²SCAN+SOC single point with band energies (18 atoms, 30 k-points, with a search for the band edges over many further k-points): 20 s on 16 vCPUs (AMD EPYC).", "Together these used 11 vCPU-minutes.", "Of these, the runs added for a study of the band edges with spin–orbit coupling (methods run: r²SCAN+SOC) used 5.3 vCPU-minutes.", "A calculation may also rest on runs that weren't added for it."]}}